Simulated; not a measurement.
{"material": "amorphous Y₀.₆Hf₀.₄O₁.₇ on monolayer MoS₂", "family": "amorphous insulators on monolayer channels", "design": {"channel": "MoS2", "host": "Y", "guest": "Hf", "share": 0.4, "nitrogen": 0}, "what": "one periodic stack of amorphous Y₀.₆Hf₀.₄O₁.₇ and monolayer MoS₂, with two interfaces", "formula": "Hf16Mo12Y24H8O72S24", "method": "A stack is periodic, with one perfect trigonal prismatic sheet of 12 formula units between the two faces of a film of the insulator. The film was melted and quenched alone by the learned potential PET-MAD, with every mass set to 25 u, and four hydrogens on each face, which extra anions balance (two H₂O in an oxide). Restraints kept it within 21 Å, the anions apart, and each hydrogen on an anion near its face. That potential, with D3's dispersion, laid the sheet on the film and set the stack's height. Then r²SCAN+rVV10 relaxed its atoms for up to about eight steps at Γ, and r²SCAN at one other k-point lined up the sheet and the film's middle by the potentials at their atoms. The insulator's edges are medians over 6 cells of the glass alone, which PET-MAD quenched and r²SCAN relaxed. They are from PBE0 with 1/ε∞ of exact exchange, in one snapshot of PET-MAD's zero-point and 300 K vibrations. The sheet is cut from the 2H crystal, as r²SCAN+rVV10 relaxes that. Its edges are the free sheet's in HSE06, each moved as spin–orbit coupling moves r²SCAN's. The code is our DFT code, but for the crystal, the spin–orbit shifts and the glass's ε∞, which are VASP's.", "check_against_measurements": {"summary": "This method failed its check, against 20 barriers for holes by photoemission on MoS₂ and WS₂ of one or more layers. A change of insulator was 1.31 eV off (root mean square), where 0.5 was allowed and predicting no change gives 1.28. The values were 1.0 eV off, and the worst, one each of TiO₂ and ZnO, 2.5 eV. Three changes of channel on silica were 0.95 eV off, against 0.57. Six conduction edges by internal photoemission were from 0.4 eV too low to 1.4 eV too high. These figures are from before hydrogen was tethered to the anions in the melt. The channel's gap, which the barrier for electrons subtracts, is unchecked, as are the density, the permittivity and the bonds.", "properties": {}}, "caveats": ["The barriers rest on the dipoles of the film's faces, which the potential and the assumed amount of hydrogen set, and the standard errors leave that out. The potential feels no long-range field, and nothing keeps a film unpolarised. So a stack's barriers are for the film's middle, between faces whose own can differ by 2 eV. An insulator that is grown on a sheet may meet it quite differently, and its screening of the sheet's gap isn't included.", "A stack has a gap if r²SCAN gives it over 0.3 eV at its one k-point. The others are averaged in, and the mean is unsound if they are the majority.", "By our own rule, a cell is partly crystallised if its cations' strongest Bragg peak is over half a perfect crystal's. Glassy ones have 0.15 to 0.4 of it, and some lie between.", "The hybrid's gaps of these glasses can miss those of real films by about 2 eV either way. Silica's is 9.9 eV against a measured 8.9 (Afanas'ev and Stesmans, 2000).", "The quick quench leaves defects in some films, such as molecules of water, or silicon with under four anions."], "this_stack": {"electron_barrier_ev": 3.322, "hole_barrier_ev": 0.586, "r2scan_gap_at_one_k_point_ev": 1.488}, "mean_of_all_stacks": {"electron_barrier_ev": 3.19, "hole_barrier_ev": 0.718, "percent_with_a_gap": 100.0}, "partly_crystallised": false, "strongest_bragg_peak_of_the_cations": 0.25, "closest_pair_across_without_hydrogen": {"atoms": "S–O", "angstrom": 3.25}, "hydrogens_on_no_anion": 0, "oxygens_with_two_or_more_hydrogens": 0, "quench_ps": 13.8, "structure_from_learned_potential": {"lattice_angstrom": [[11.0, 0.0, 0.0], [-5.5, 9.526, 0.0], [0.0, 0.0, 25.856]], "sites_fractional": [["Mo", 0.1561, 0.6508, 0.0547], ["S", 0.8226, 0.3164, 0.9946], ["S", 0.8223, 0.3169, 0.1149], ["Mo", 0.323, 0.9844, 0.0551], ["S", 0.9893, 0.6507, 0.9948], ["S", 0.9894, 0.6489, 0.1153], ["Mo", 0.1572, 0.1492, 0.056], ["S", 0.8226, 0.8149, 0.997], ["S", 0.8222, 0.8154, 0.116], ["Mo", 0.3238, 0.4834, 0.0548], ["S", 0.989, 0.1475, 0.9971], ["S", 0.9896, 0.1509, 0.1157], ["Mo", 0.4893, 0.8167, 0.055], ["S", 0.1569, 0.484, 0.9946], ["S", 0.1565, 0.4841, 0.1146], ["Mo", 0.4903, 0.3164, 0.0548], ["S", 0.1562, 0.984, 0.9954], ["S", 0.1575, 0.9839, 0.116], ["Mo", 0.6548, 0.648, 0.0556], ["S", 0.3222, 0.3151, 0.9954], ["S", 0.3244, 0.3177, 0.1152], ["Mo", 0.8213, 0.982, 0.0563], ["S", 0.4905, 0.6506, 0.995], ["S", 0.4888, 0.6499, 0.1152], ["Mo", 0.6557, 0.15, 0.0548], ["S", 0.3229, 0.8185, 0.995], ["S", 0.3224, 0.8171, 0.115], ["Mo", 0.8224, 0.4831, 0.0547], ["S", 0.4896, 0.1497, 0.9946], ["S", 0.4902, 0.1506, 0.115], ["Mo", 0.991, 0.8169, 0.0558], ["S", 0.656, 0.4833, 0.9945], ["S", 0.6563, 0.4824, 0.1151], ["Mo", 0.989, 0.3168, 0.0551], ["S", 0.6569, 0.9831, 0.9952], ["S", 0.6547, 0.984, 0.1155], ["O", 0.0463, 0.312, 0.3354], ["Hf", 0.8942, 0.4641, 0.8088], ["Y", 0.4533, 0.3049, 0.5007], ["O", 0.917, 0.0437, 0.6543], ["O", 0.3861, 0.2289, 0.6407], ["O", 0.2382, 0.206, 0.5341], ["O", 0.4287, 0.879, 0.7871], ["O", 0.4958, 0.5671, 0.7725], ["O", 0.3852, 0.3117, 0.4164], ["O", 0.6742, 0.0484, 0.8588], ["O", 0.0874, 0.0632, 0.3749], ["Hf", 0.7762, 0.0206, 0.5118], ["O", 0.2807, 0.9333, 0.6826], ["Y", 0.93, 0.1258, 0.3892], ["O", 0.6979, 0.3702, 0.6274], ["O", 0.2625, 0.4519, 0.4801], ["O", 0.9349, 0.5084, 0.4242], ["Hf", 0.2858, 0.1103, 0.3915], ["Y", 0.5409, 0.6724, 0.5523], ["O", 0.9791, 0.779, 0.5319], ["O", 0.7252, 0.9444, 0.3637], ["O", 0.3374, 0.7178, 0.8778], ["O", 0.487, 0.4498, 0.5605], ["Hf", 0.329, 0.3867, 0.7352], ["O", 0.4696, 0.1441, 0.5438], ["Y", 0.8868, 0.3699, 0.6022], ["O", 0.4273, 0.5113, 0.6685], ["O", 0.9449, 0.2298, 0.4713], ["Y", 0.597, 0.0558, 0.3671], ["O", 0.4056, 0.8918, 0.4014], ["O", 0.8545, 0.9616, 0.4525], ["O", 0.7109, 0.8911, 0.5766], ["Y", 0.2306, 0.4851, 0.8538], ["O", 0.6142, 0.8685, 0.6916], ["O", 0.1756, 0.16, 0.7167], ["O", 0.047, 0.2818, 0.8883], ["O", 0.0956, 0.8255, 0.8804], ["O", 0.5224, 0.1063, 0.7376], ["O", 0.897, 0.2718, 0.8014], ["Hf", 0.1186, 0.2907, 0.5161], ["O", 0.2652, 0.0298, 0.4621], ["Y", 0.5969, 0.7682, 0.305], ["O", 0.6646, 0.6409, 0.4851], ["O", 0.1388, 0.9912, 0.6062], ["Y", 0.6486, 0.68, 0.7069], ["O", 0.2543, 0.7271, 0.4758], ["O", 0.7665, 0.4604, 0.3208], ["O", 0.0675, 0.6927, 0.315], ["O", 0.3458, 0.6701, 0.5739], ["Hf", 0.8747, 0.1126, 0.8501], ["O", 0.6598, 0.0999, 0.4678], ["O", 0.9221, 0.0262, 0.793], ["O", 0.9077, 0.4602, 0.5235], ["Hf", 0.6969, 0.7776, 0.4278], ["Hf", 0.2313, 0.8091, 0.8386], ["O", 0.5236, 0.0097, 0.6368], ["O", 0.3616, 0.0337, 0.8402], ["O", 0.2632, 0.8966, 0.5543], ["Hf", 0.556, 0.434, 0.6304], ["O", 0.2283, 0.9496, 0.3408], ["O", 0.403, 0.2827, 0.7768], ["Hf", 0.8138, 0.3165, 0.4592], ["O", 0.6636, 0.382, 0.4553], ["Y", 0.2489, 0.552, 0.6431], ["Hf", 0.2826, 0.8002, 0.337], ["O", 0.884, 0.9473, 0.888], ["Y", 0.1456, 0.6667, 0.5455], ["Y", 0.6937, 0.3147, 0.7113], ["O", 0.6727, 0.3115, 0.8098], ["Y", 0.8898, 0.848, 0.6132], ["O", 0.8272, 0.8198, 0.2853], ["O", 0.4912, 0.1845, 0.3626], ["O", 0.1244, 0.8402, 0.7771], ["O", 0.101, 0.3581, 0.5834], ["O", 0.7866, 0.1552, 0.5697], ["O", 0.6208, 0.4643, 0.709], ["O", 0.6749, 0.6546, 0.6203], ["Hf", 0.5484, 0.0868, 0.8155], ["O", 0.9806, 0.0526, 0.5403], ["Y", 0.2845, 0.0653, 0.75], ["O", 0.0593, 0.5862, 0.6269], ["Y", 0.3451, 0.6315, 0.4308], ["Y", 0.5918, 0.4065, 0.3783], ["Y", 0.0641, 0.7111, 0.6992], ["O", 0.8126, 0.6001, 0.8242], ["O", 0.1526, 0.3549, 0.6834], ["Hf", 0.1304, 0.9838, 0.5275], ["O", 0.5374, 0.6076, 0.2508], ["Y", 0.9819, 0.4782, 0.348], ["O", 0.4221, 0.4623, 0.8779], ["Y", 0.9912, 0.8331, 0.3395], ["Hf", 0.4393, 0.8867, 0.709], ["O", 0.5735, 0.825, 0.4814], ["Y", 0.8474, 0.6123, 0.4759], ["Y", 0.1505, 0.1901, 0.6304], ["O", 0.8183, 0.2178, 0.6777], ["O", 0.2257, 0.6074, 0.3625], ["O", 0.0943, 0.583, 0.8326], ["O", 0.5378, 0.6501, 0.3792], ["Y", 0.9875, 0.2021, 0.7334], ["Y", 0.9499, 0.8316, 0.8304], ["O", 0.2759, 0.6965, 0.7043], ["O", 0.8411, 0.7214, 0.4026], ["O", 0.1872, 0.3762, 0.784], ["Hf", 0.3711, 0.0486, 0.6114], ["O", 0.4698, 0.8769, 0.3024], ["Y", 0.4208, 0.9476, 0.4876], ["O", 0.8069, 0.25, 0.3836], ["O", 0.8971, 0.7653, 0.6884], ["O", 0.9107, 0.4965, 0.7359], ["Hf", 0.7264, 0.0324, 0.6364], ["Y", 0.571, 0.4543, 0.8187], ["H", 0.5034, 0.5584, 0.2196], ["H", 0.7692, 0.5053, 0.2886], ["H", 0.8146, 0.7757, 0.252], ["H", 0.1409, 0.3445, 0.3248], ["H", 0.4379, 0.7727, 0.8811], ["H", 0.866, 0.9188, 0.9238], ["H", 0.0579, 0.2588, 0.9235], ["H", 0.419, 0.4293, 0.9127]]}, "structure_after_r2scan": {"lattice_angstrom": [[11.0, 0.0, 0.0], [-5.5, 9.526, 0.0], [0.0, 0.0, 25.856]], "sites_fractional": [["Mo", 0.0895, 0.6356, 0.0551], ["S", 0.7561, 0.3017, 0.9945], ["S", 0.7558, 0.3013, 0.1155], ["Mo", 0.2563, 0.9681, 0.0552], ["S", 0.9227, 0.6353, 0.9945], ["S", 0.9227, 0.6349, 0.1156], ["Mo", 0.0884, 0.1344, 0.0555], ["S", 0.7546, 0.8004, 0.995], ["S", 0.7555, 0.8014, 0.1158], ["Mo", 0.2557, 0.4685, 0.0554], ["S", 0.9211, 0.1346, 0.9951], ["S", 0.9218, 0.1348, 0.1156], ["Mo", 0.4221, 0.8013, 0.0552], ["S", 0.0896, 0.4693, 0.9947], ["S", 0.089, 0.4687, 0.1156], ["Mo", 0.4226, 0.3008, 0.0553], ["S", 0.0896, 0.9679, 0.9954], ["S", 0.0891, 0.9679, 0.1157], ["Mo", 0.5887, 0.6343, 0.0555], ["S", 0.2557, 0.3012, 0.9953], ["S", 0.2556, 0.3012, 0.1156], ["Mo", 0.755, 0.9677, 0.0552], ["S", 0.4224, 0.6345, 0.9949], ["S", 0.4221, 0.6348, 0.1158], ["Mo", 0.5891, 0.1346, 0.0549], ["S", 0.2561, 0.802, 0.9945], ["S", 0.2559, 0.8016, 0.1157], ["Mo", 0.7563, 0.4682, 0.0552], ["S", 0.4225, 0.1346, 0.9945], ["S", 0.423, 0.1345, 0.1156], ["Mo", 0.9221, 0.8011, 0.0553], ["S", 0.5895, 0.468, 0.9951], ["S", 0.5893, 0.4676, 0.1157], ["Mo", 0.9226, 0.302, 0.0551], ["S", 0.5885, 0.9674, 0.9945], ["S", 0.5887, 0.9681, 0.1155], ["O", 0.0686, 0.3115, 0.3354], ["Hf", 0.9182, 0.4744, 0.8084], ["Y", 0.4692, 0.3157, 0.4974], ["O", 0.934, 0.0512, 0.6537], ["O", 0.4035, 0.2357, 0.6435], ["O", 0.2554, 0.2111, 0.5351], ["O", 0.4468, 0.8845, 0.7867], ["O", 0.4949, 0.5677, 0.7736], ["O", 0.4003, 0.3113, 0.4122], ["O", 0.7026, 0.0589, 0.8592], ["O", 0.1012, 0.0588, 0.3732], ["Hf", 0.7927, 0.0273, 0.512], ["O", 0.2982, 0.9382, 0.6816], ["Y", 0.9479, 0.127, 0.3889], ["O", 0.7171, 0.3814, 0.629], ["O", 0.2855, 0.4502, 0.4799], ["O", 0.9513, 0.5098, 0.4218], ["Hf", 0.3019, 0.1091, 0.3893], ["Y", 0.5584, 0.6787, 0.5535], ["O", 0.9999, 0.784, 0.5295], ["O", 0.7424, 0.942, 0.362], ["O", 0.3614, 0.7317, 0.8799], ["O", 0.5056, 0.4548, 0.561], ["Hf", 0.3424, 0.3863, 0.7321], ["O", 0.487, 0.1564, 0.5435], ["Y", 0.9021, 0.377, 0.6007], ["O", 0.4455, 0.5192, 0.6679], ["O", 0.9602, 0.2346, 0.4712], ["Y", 0.6143, 0.0572, 0.3663], ["O", 0.4205, 0.8929, 0.3999], ["O", 0.8721, 0.9674, 0.4528], ["O", 0.7307, 0.8981, 0.5776], ["Y", 0.2723, 0.5058, 0.8439], ["O", 0.6315, 0.8758, 0.6913], ["O", 0.1885, 0.1611, 0.7154], ["O", 0.0881, 0.2999, 0.8859], ["O", 0.1132, 0.8328, 0.8804], ["O", 0.542, 0.1116, 0.7376], ["O", 0.92, 0.2822, 0.8021], ["Hf", 0.1341, 0.2939, 0.5158], ["O", 0.2829, 0.0356, 0.4612], ["Y", 0.6145, 0.7588, 0.3112], ["O", 0.6851, 0.6481, 0.4878], ["O", 0.1548, 0.9945, 0.6058], ["Y", 0.6624, 0.6872, 0.7068], ["O", 0.2696, 0.7332, 0.4761], ["O", 0.7858, 0.4429, 0.3166], ["O", 0.0816, 0.6904, 0.3132], ["O", 0.3621, 0.6753, 0.5736], ["Hf", 0.9044, 0.128, 0.8497], ["O", 0.6744, 0.1033, 0.4652], ["O", 0.9337, 0.0307, 0.7922], ["O", 0.9205, 0.4658, 0.522], ["Hf", 0.7125, 0.7823, 0.4312], ["Hf", 0.2524, 0.8193, 0.839], ["O", 0.5414, 0.0179, 0.6363], ["O", 0.3895, 0.0402, 0.8438], ["O", 0.2836, 0.9062, 0.5538], ["Hf", 0.5717, 0.4404, 0.6307], ["O", 0.2428, 0.9463, 0.3389], ["O", 0.4176, 0.2852, 0.7758], ["Hf", 0.8274, 0.3208, 0.4569], ["O", 0.6792, 0.3874, 0.4522], ["Y", 0.2636, 0.5574, 0.6421], ["Hf", 0.298, 0.7968, 0.3356], ["O", 0.9334, 0.9729, 0.8893], ["Y", 0.1601, 0.6773, 0.5456], ["Y", 0.7133, 0.3222, 0.7118], ["O", 0.6948, 0.3181, 0.8082], ["Y", 0.9068, 0.8547, 0.6136], ["O", 0.839, 0.8142, 0.2813], ["O", 0.5062, 0.1817, 0.3589], ["O", 0.1466, 0.8515, 0.7776], ["O", 0.1159, 0.3655, 0.582], ["O", 0.8005, 0.1613, 0.5693], ["O", 0.6355, 0.4719, 0.7131], ["O", 0.6917, 0.6609, 0.6219], ["Hf", 0.5716, 0.0917, 0.8153], ["O", 0.9984, 0.0592, 0.5403], ["Y", 0.3038, 0.0723, 0.7472], ["O", 0.0757, 0.5937, 0.6265], ["Y", 0.3551, 0.6317, 0.4319], ["Y", 0.6032, 0.4085, 0.3695], ["Y", 0.0832, 0.7193, 0.6982], ["O", 0.8345, 0.6083, 0.823], ["O", 0.17, 0.3579, 0.6808], ["Hf", 0.1491, 0.9896, 0.5268], ["O", 0.566, 0.5286, 0.3013], ["Y", 0.9978, 0.4736, 0.3458], ["O", 0.4466, 0.4677, 0.8761], ["Y", 0.0057, 0.8315, 0.3378], ["Hf", 0.4568, 0.8934, 0.7081], ["O", 0.5937, 0.8349, 0.4846], ["Y", 0.8634, 0.6136, 0.4735], ["Y", 0.1655, 0.1938, 0.6281], ["O", 0.8356, 0.2254, 0.6772], ["O", 0.2378, 0.6059, 0.3628], ["O", 0.1215, 0.5936, 0.8302], ["O", 0.545, 0.6654, 0.3861], ["Y", 0.0032, 0.2062, 0.7311], ["Y", 0.9707, 0.8407, 0.8278], ["O", 0.2934, 0.7024, 0.7039], ["O", 0.8473, 0.7207, 0.3995], ["O", 0.1985, 0.374, 0.7801], ["Hf", 0.3908, 0.0585, 0.6103], ["O", 0.4838, 0.8591, 0.3007], ["Y", 0.4384, 0.9534, 0.4865], ["O", 0.8245, 0.2481, 0.382], ["O", 0.9133, 0.7728, 0.6897], ["O", 0.9321, 0.5052, 0.7357], ["Hf", 0.7433, 0.0398, 0.6358], ["Y", 0.5918, 0.4598, 0.813], ["H", 0.5789, 0.4946, 0.2686], ["H", 0.8015, 0.5112, 0.2902], ["H", 0.8571, 0.8182, 0.2447], ["H", 0.167, 0.3493, 0.3286], ["H", 0.4621, 0.791, 0.8821], ["H", 0.9758, 0.9729, 0.9219], ["H", 0.1259, 0.2721, 0.9143], ["H", 0.4433, 0.4322, 0.9104]]}, "definitions": "The barrier for holes is the channel's valence edge less the insulator's, and that for electrons is the insulator's conduction edge less the channel's. By our own rule, the glass's valence edge passes over one filled level for every 20 anions, which in oxides usually puts it 0.2 to 0.7 eV under the highest, and with nitrogen can put it further. Its conduction edge passes over up to as many empty levels that are spread over fewer than ten atoms.", "run_times": ["r²SCAN and HSE06 on the channel in our DFT code, 2 runs (3 to 12 atoms): 8 to 30 s each on 16 vCPUs (AMD EPYC, Intel Xeon).", "melt, quench and vibrations of the glass with PET-MAD, 6 runs (100 atoms): 817 to 2,435 s each on 4 vCPUs (AMD EPYC, Intel Xeon).", "r²SCAN relaxation of the glass in our DFT code, 6 runs (100 atoms): 162 to 617 s each on 16 vCPUs (AMD EPYC, Intel Xeon).", "levels of the glass in our DFT code, once with HSE06 and twice with dielectric-dependent PBE0, 6 runs (100 atoms): 438 to 1,400 s each on 16 vCPUs (AMD EPYC, Intel Xeon).", "melt and quench of the film with PET-MAD, 16 runs (120 atoms): 1,309 to 3,450 s each on 4 vCPUs (AMD EPYC).", "relaxation of the sheet on the film with PET-MAD and D3, 16 runs (156 atoms): 370 to 601 s each on 4 vCPUs (AMD EPYC).", "r²SCAN+rVV10 relaxation of the stack in our DFT code, 16 runs (156 atoms): 68 to 135 s each on 16 vCPUs (AMD EPYC, Intel Xeon)."]}